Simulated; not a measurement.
{"compound": "ZrF4", "formula": "F4Zr", "g_per_mol": 167.2, "ligands_with_charges_guessed_from_their_bond_lengths": {"F": "[F-]"}, "crystal": "The start is a measured structure (at 293 K, Papiernik et al., 1982, doi:10.1107/S0567740882008760; COD 2108041). As it's used here, it's in P4_2/m and is made of an endless framework, with 8 F4Zr in a primitive cell.", "method": "Plane-wave PAW DFT in VASP 6.6.1, at 520 eV, without spin–orbit coupling. rev-vdW-DF2 relaxed the crystal, with its cell and in its starting symmetry unless a mode at Γ proved clearly unstable, and the free molecule. r²SCAN-D4, r²SCAN+rVV10 and, in all but the dearest crystals, PBE0-D4 are single points on those structures. The compound is taken to stay this crystal and to evaporate whole: melting, other crystal forms, the loss of a ligand and decomposition weren't calculated, so a value doesn't show that it can be sublimed. Each molecule is in a cube that keeps it over 9 Å from its images, with a dipole correction. The crystal's k-mesh is 2×2×2 for its energies, in a primitive cell of 7.8×7.9×7.9 Å. PBE0's exact exchange is cut off at 7 Å in both phases. No other size of molecule was tried in the vapour. Every method shares rev-vdW-DF2's harmonic vibrations. The crystal has no thermal expansion or disorder, which overstates the entropy of sublimation and the pressure. The gas is ideal, with one conformer and any mirror image. Above its melting point the real pressure is the liquid's, which is lower. The vibrations come from finite differences, of 0.015 Å in the gas and 0.015 Å in the crystal, in a cell of 80 atoms at one k-point, with Phonopy and no dipole–dipole correction. Imaginary modes count as real, and none as under 8 cm⁻¹.", "known_errors": ["In a check against measurements, rev-vdW-DF2 met our marks for enthalpies and temperatures, but missed our mark for changes between like compounds. They're mostly halides, carbonyls, cyclopentadienyls and β-diketonates, with no amide or alkoxide. Some vibrations, single points and gases' shapes were redone after its first scores.", "On 69 measured crystals the enthalpy's mean error was 13% in rev-vdW-DF2, 13% in r²SCAN-D4, 19% in r²SCAN+rVV10 and 11% in PBE0-D4, with biases of +8%, +3%, +17% and +3%. Part of that is the measurements', as two of one compound differ by 13% on average, in the 39 that have several. In rev-vdW-DF2 the change between 92 like pairs was off by 14 kJ/mol (81% of its mean size), with the right sign in 40 of the 53 changes of 10 kJ/mol or more.", "On 29, the kelvins at which a measured pressure is reached were off by 8%, 12%, 8% and 12%, in that order of methods, and the pressures by a mean 1.0, 1.6, 1.0 and 1.7 powers of ten. For the 16 metal-organics, hypothetical packings included, log10 of the calculated pressure over the measured one averaged +1.2, +1.9, +0.1 and +2.4, and 9 M(acac)3's entropies of sublimation were 12 to 20% too high, which r²SCAN+rVV10's high enthalpies offset.", "Hypothetical packings were off by 24% in 25 enthalpies and 15% in 6 temperatures, in rev-vdW-DF2. The worst temperature, ZrBr4's, was off by -44%.", "A second DFT program, our DFT code, repeated 44 early crystals' static energies on the same structures. It differed by a mean 1.5% in r²SCAN+rVV10, but was always lower in rev-vdW-DF2: by 4 to 7% for compounds with carbon, and by up to 18% for halides.", "In small crystals, 680 eV (six tested) or finer grids (five) moved the static energies by 0.6% at most. Another 3 Å on the least vacuum and the mesh's least repeat (eleven) moved them by up to 0.3%, or 2% in SbI3. A larger cell for the vibrations moved six crystals' entropies by up to 1.6%, and their lowest optical modes by up to 7%, but in 39 whose first cell had forces of over 0.04 eV/Å it moved the entropy by up to 6%, and in 17 of those a low mode by 10 to 58%. ", "For a random 30 early molecules of over 35 atoms, a longer search of the gas's shapes, from another seed, gained at most 0.6 kJ/mol (0.3% of the static energy). "], "spin": {"net_unpaired_electrons": "0", "about": "No other spin of the crystal's own molecule was calculated."}, "sublimation": [{"change": "ZrF4, crystal → ZrF4, gas", "static_energy_kJ_per_mol": {"rev-vdW-DF2": 199.6, "r²SCAN-D4": 238.9, "r²SCAN+rVV10": 261.7, "PBE0-D4": 207.0, "range": "62.1 kJ/mol, 27% of their mean size"}, "enthalpy_at_298_K_kJ_per_mol": {"rev-vdW-DF2": 195.1, "r²SCAN-D4": 234.5, "r²SCAN+rVV10": 257.3, "PBE0-D4": 202.6, "range": "62.2 kJ/mol, 28% of their mean size"}, "entropy_at_298_K_and_1_bar_J_per_mol_K": 216, "zero_point_change_kJ_per_mol": -6.1}, {"change": "2 ZrF4, crystal → Zr2F8 (the dimer), gas", "static_energy_kJ_per_mol": {"rev-vdW-DF2": 316.3, "r²SCAN-D4": 375.7, "r²SCAN+rVV10": 416.5, "PBE0-D4": 324.3, "range": "100.2 kJ/mol, 28% of their mean size"}, "enthalpy_at_298_K_kJ_per_mol": {"rev-vdW-DF2": 312.2, "r²SCAN-D4": 371.7, "r²SCAN+rVV10": 412.4, "PBE0-D4": 320.3, "range": "100.2 kJ/mol, 28% of their mean size"}, "entropy_at_298_K_and_1_bar_J_per_mol_K": 309, "zero_point_change_kJ_per_mol": -8.7}], "vapour_pressure_over_the_crystal": {"°C": [25, 400, 450, 500], "log10_Pa": {"r²SCAN-D4": [-24.8, -2.1, 0.2], "r²SCAN+rVV10": [-28.8, -3.9, -2.6, -1.4], "PBE0-D4": [-19.2, 0.3, 1.4, 2.3]}, "K_at_which_it_is_133_Pa_(1_Torr)": {"rev-vdW-DF2": 733, "r²SCAN-D4": 888, "r²SCAN+rVV10": 978, "PBE0-D4": 763, "range": "245 K, 29% of their mean size"}, "share_of_the_molecules_there": {"ZrF4": {"rev-vdW-DF2": 1.0, "r²SCAN-D4": 1.0, "r²SCAN+rVV10": 1.0, "PBE0-D4": 1.0}, "Zr2F8 (the dimer)": {"rev-vdW-DF2": 0.00031, "r²SCAN-D4": 0.00057, "r²SCAN+rVV10": 0.00036, "PBE0-D4": 0.00059}}}, "parts_of_the_first_static_energy_kJ_per_mol": {"the_D4_term_of_r²SCAN-D4": 18.0, "the_D4_term_of_PBE0-D4": 38.7}, "in_rev-vdW-DF2": {"crystal": {"density_g_per_cm3": 4.531, "lowest_optical_modes_at_Γ_cm-1": "73 73 82 82 90 91 110 110 112 112 118 121", "space_group": "P4_2/m", "hall_symbol": "-P 4c", "cell_Å_and_degrees": [7.948, 7.948, 7.761, 90.0, 90.0, 90.0], "fractional_sites": "Zr 0.1827 0.3195 0.2302; F 0.2887 0.5597 0.1924; F 0.2026 0.0635 0.2117; F 0.1817 0.3043 0.5000; F 0.3290 0.2919 0.0000; F 0.6648 0.0379 0.5000; F 0.0000 0.5000 0.2988"}, "gas": {"ZrF4": {"search": "The learned potential OrbMol-v2 relaxed 24 shaken starts, with its groups turned and its ligands swung about the metal. DFT relaxed the shape that it has in the crystal's start, and the potential's lowest. They ended within 0.3 kJ/mol.", "net_unpaired_electrons": 0, "ligand_atoms_at_bonding_distance": "Zr has 4 F", "dipole_D": 0.0, "symmetry_within_0.3_Å": {"symmetry_number": 12}, "lowest_modes_cm-1": "159 159 167 167 167 647 660 660 660", "structure_Å": "Zr 0.000 0.000 0.000; F 1.087 1.296 -0.892; F 1.075 -0.998 1.227; F -0.764 -1.187 -1.290; F -1.398 0.889 0.955"}, "Zr2F8 (the dimer)": {"search": "The learned potential OrbMol-v2 relaxed 40 shaken starts, with its groups turned and its ligands swung about the metal. DFT relaxed the shape that it has in the crystal's start, and the potential's lowest. The second ended lower, by 3.8 kJ/mol.", "net_unpaired_electrons": 0, "ligand_atoms_at_bonding_distance": "Zr has 5 F (×2)", "dipole_D": 0.0, "symmetry_within_0.3_Å": {"symmetry_number": 2}, "lowest_modes_cm-1": "26 40 64 74 98 112 127 154 168 177 184 185", "structure_Å": "Zr 1.043 -1.012 -1.028; Zr -1.043 1.012 1.028; F 1.952 -2.211 0.138; F -0.106 -1.884 -2.271; F 2.454 -0.393 -2.150; F 0.106 1.884 2.271; F -1.952 2.211 -0.138; F -2.454 0.393 2.150; F 0.639 0.934 -0.419; F -0.639 -0.934 0.419"}}}, "run_times": ["rev-vdW-DF2 relaxation of a crystal and its cell in VASP (40 atoms): 504 s on 16 vCPUs (AMD EPYC).", "rev-vdW-DF2 force constants of a crystal by finite differences in VASP (80 atoms): 1,388 s on 16 vCPUs (AMD EPYC).", "phonons and free energies from the force constants, in Phonopy (40 atoms): 3 s on 4 vCPUs (AMD EPYC).", "single points on a crystal, up to r²SCAN+rVV10, in VASP (40 atoms): 87 s on 16 vCPUs (Intel Xeon).", "single points on a crystal, up to PBE0, in VASP (40 atoms): 941 s on 16 vCPUs (AMD EPYC).", "a search of a molecule's shapes, with the learned potential OrbMol-v2, 2 runs (5 to 10 atoms): 16 to 33 s each on 8 vCPUs (AMD EPYC).", "rev-vdW-DF2 relaxation of a molecule in VASP, 4 runs (5 to 10 atoms): 115 to 655 s each on 16 vCPUs (AMD EPYC).", "rev-vdW-DF2 force constants of a molecule by finite differences in VASP, 2 runs (5 to 10 atoms): 443 to 626 s each on 16 vCPUs (AMD EPYC, Intel Xeon).", "single points on a molecule, up to r²SCAN+rVV10, in VASP, 2 runs (5 to 10 atoms): 190 to 282 s each on 16 vCPUs (AMD EPYC).", "single points on a molecule, up to PBE0, in VASP, 2 runs (5 to 10 atoms): 112 to 170 s each on 16 vCPUs (AMD EPYC)."]}